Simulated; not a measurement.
{"series": "Reduction of Mo(IV) with 3 × L, at a net charge of 0, to Mo(III), with no proton", "what_changes": "the ligand L", "about": "These values are gathered from the members' own records, and the series may have further members that aren't given here. A pair of members is compared in the methods that have both. The methods disagree on it if two put it in opposite orders, each by more than any stated margin, and it's otherwise too close to tell if one is within that margin. Signs are counted likewise. A percentage is null where the mean size is within the margin. Agreement between methods doesn't show that they're right.", "quantities": [{"quantity": "standard potential against the hydrogen electrode, in V, with 12 outer waters", "methods_and_checks": ["Single points in def2-TZVPD and SMD water, with any CCSD(T) in a local approximation (DLPNO) and near its basis limit, on B3LYP-D4's structures and vibrations of the lowest forms that a learned potential proposed, at 25 °C. Any CCSD(T) has ωB97M-V's outer waters. All methods share their arrangements, which scatter by about 6 kJ/mol a solute, so small differences between members may be chance. Against 76 potentials that were measured, or follow from measured constants, ωB97M-V's values with 12 outer waters were 0.20 V off on average (34% of their mean size), with a mean error of +0.12. The other methods' average misses were: PBE0-D3(BJ) 0.19, r²SCAN-D4 0.31, CCSD(T) 0.08 (on 12). Between like-charged cases that differ only in the ion or the ligand, the 104 changes were off by 35% of their measured mean size, and 96% of the 83 of 0.2 V or more had the right sign. Within one oxidation state, the 46 changes were off by 14% of their measured mean size, and 100% of the 35 of 0.2 V or more had the right sign. The check of ωB97M-V, whose marks were 0.3 V, 50% and 85%, was passed."], "members": [{"member": "chloride", "note": "[MoCl₃(OH)(H₂O)₂] + e⁻ ⇌ [MoCl₃(OH)(H₂O)₂]⁻.", "ωB97M-V": 0.33, "PBE0-D3(BJ)": 0.23, "r²SCAN-D4": -0.02}, {"member": "fluoride", "note": "[MoF₃(OH)(H₂O)₂] + e⁻ ⇌ [MoF₃(OH)(H₂O)₂]⁻.", "ωB97M-V": 0.02, "PBE0-D3(BJ)": -0.05, "r²SCAN-D4": -0.26}], "agreement": {"margin": 0.05, "all methods": {"on_each_member's_sign": {"agree": 0, "disagree": 0, "too_close_to_tell": 2}, "on_each_pair's_order": {"agree": 1, "disagree": 0}}, "PBE0-D3(BJ) against ωB97M-V": {"on_each_member's_sign": {"agree": 1, "disagree": 0, "too_close_to_tell": 1}, "on_each_pair's_order": {"agree": 1, "disagree": 0}, "mean_difference": -0.085, "mean_absolute_difference_as_percent_of_the_mean_size": 48.6, "mean_absolute_difference_in_changes_between_members_as_percent_of_their_mean_size": 9.7}, "r²SCAN-D4 against ωB97M-V": {"on_each_member's_sign": {"agree": 0, "disagree": 0, "too_close_to_tell": 2}, "on_each_pair's_order": {"agree": 1, "disagree": 0}, "mean_difference": -0.315, "mean_absolute_difference_as_percent_of_the_mean_size": 180.0, "mean_absolute_difference_in_changes_between_members_as_percent_of_their_mean_size": 22.6}}}, {"quantity": "standard potential against the hydrogen electrode, in V, with no outer waters", "methods_and_checks": ["Single points in def2-TZVPD and SMD water, with any CCSD(T) in a local approximation (DLPNO) and near its basis limit, on B3LYP-D4's structures and vibrations of the lowest forms that a learned potential proposed, at 25 °C. Each species' form was chosen by ωB97M-V, allowing for outer waters, and so needn't be its lowest without them, or in another method. Against 76 potentials that were measured, or follow from measured constants, ωB97M-V's values with no outer waters were 0.47 V off on average (83% of their mean size), with a mean error of +0.43. The other methods' average misses were: PBE0-D3(BJ) 0.36, r²SCAN-D4 0.27, LC-ωPBE-D3(BJ) 0.44, CCSD(T) 0.29 (on 12). Between like-charged cases that differ only in the ion or the ligand, the 104 changes were off by 29% of their measured mean size, and 99% of the 83 of 0.2 V or more had the right sign. Within one oxidation state, the 46 changes were off by 18% of their measured mean size, and 100% of the 35 of 0.2 V or more had the right sign. The check of ωB97M-V, whose marks were 0.3 V, 50% and 85%, was missed."], "members": [{"member": "chloride", "note": "[MoCl₃(OH)(H₂O)₂] + e⁻ ⇌ [MoCl₃(OH)(H₂O)₂]⁻.", "ωB97M-V": 0.29, "PBE0-D3(BJ)": -0.02, "r²SCAN-D4": -0.22, "LC-ωPBE-D3(BJ)": 0.18}, {"member": "fluoride", "note": "[MoF₃(OH)(H₂O)₂] + e⁻ ⇌ [MoF₃(OH)(H₂O)₂]⁻.", "ωB97M-V": -0.48, "PBE0-D3(BJ)": -0.73, "r²SCAN-D4": -0.95, "LC-ωPBE-D3(BJ)": -0.59}], "agreement": {"margin": 0.05, "all methods": {"on_each_member's_sign": {"agree": 1, "disagree": 1}, "on_each_pair's_order": {"agree": 1, "disagree": 0}}, "PBE0-D3(BJ) against ωB97M-V": {"on_each_member's_sign": {"agree": 1, "disagree": 0, "too_close_to_tell": 1}, "on_each_pair's_order": {"agree": 1, "disagree": 0}, "mean_difference": -0.28, "mean_absolute_difference_as_percent_of_the_mean_size": 72.7, "mean_absolute_difference_in_changes_between_members_as_percent_of_their_mean_size": 7.8}, "r²SCAN-D4 against ωB97M-V": {"on_each_member's_sign": {"agree": 1, "disagree": 1}, "on_each_pair's_order": {"agree": 1, "disagree": 0}, "mean_difference": -0.49, "mean_absolute_difference_as_percent_of_the_mean_size": 127.3, "mean_absolute_difference_in_changes_between_members_as_percent_of_their_mean_size": 5.2}, "LC-ωPBE-D3(BJ) against ωB97M-V": {"on_each_member's_sign": {"agree": 2, "disagree": 0}, "on_each_pair's_order": {"agree": 1, "disagree": 0}, "mean_difference": -0.11, "mean_absolute_difference_as_percent_of_the_mean_size": 28.6, "mean_absolute_difference_in_changes_between_members_as_percent_of_their_mean_size": 0.0}}}]}